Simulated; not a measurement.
{"material": "amorphous Al₂Zr₂O₇ on monolayer MoTe₂", "family": "amorphous insulators on monolayer channels", "design": {"channel": "MoTe2", "host": "Zr", "guest": "Al", "share": 0.5, "nitrogen": 0}, "what": "one cell of amorphous Al₂Zr₂O₇", "formula": "Al20Zr20O70", "method": "Quenched from the melt with the learned potential PET-MAD, which also gave the vibrations, and relaxed with its cell in r²SCAN (our DFT code). The gap with vibrations is from one snapshot, so its difference from the gap at rest is noisy. A gap is at Γ. It passes over one filled level for every 20 anions, and up to as many empty ones that are spread over fewer than ten atoms. The optical permittivity is from r²SCAN in VASP.", "check_against_measurements": {"summary": "This method failed its check, against 20 barriers for holes by photoemission on MoS₂ and WS₂ of one or more layers. A change of insulator was 1.31 eV off (root mean square), where 0.5 was allowed and predicting no change gives 1.28. The values were 1.0 eV off, and the worst, one each of TiO₂ and ZnO, 2.5 eV. Three changes of channel on silica were 0.95 eV off, against 0.57. Six conduction edges by internal photoemission were from 0.4 eV too low to 1.4 eV too high. These figures are from before hydrogen was tethered to the anions in the melt. The channel's gap, which the barrier for electrons subtracts, is unchecked, as are the density, the permittivity and the bonds.", "properties": {}}, "caveats": ["By our own rule, a cell is partly crystallised if its cations' strongest Bragg peak is over half a perfect crystal's. Glassy ones have 0.15 to 0.4 of it, and some lie between.", "The hybrid's gaps of these glasses can miss those of real films by about 2 eV either way. Silica's is 9.9 eV against a measured 8.9 (Afanas'ev and Stesmans, 2000)."], "quench_ps": 13.8, "partly_crystallised": false, "density_g_cm3": 4.071, "optical_permittivity_zz": 3.45, "gap_ev": {"r2scan": 4.325, "hse06": 5.421, "dielectric_dependent_pbe0": 6.572, "dielectric_dependent_pbe0_with_vibrations": 6.374}, "cations": {"Al": {"anions_around": 4.45, "median_bond_angstrom": 1.789}, "Zr": {"anions_around": 6.1, "median_bond_angstrom": 2.118}}, "largest_force_left_ev_angstrom": 0.03, "structure_from_learned_potential": {"lattice_angstrom": [[11.248, 0.0, 0.0], [0.0, 11.248, 0.0], [0.0, 0.0, 11.248]], "sites_fractional": [["Zr", 0.8775, 0.3225, 0.672], ["O", 0.2989, 0.0747, 0.1363], ["O", 0.3712, 0.2103, 0.3746], ["Zr", 0.521, 0.5383, 0.9493], ["Al", 0.2969, 0.5516, 0.8209], ["Zr", 0.1594, 0.2503, 0.6782], ["O", 0.7169, 0.5199, 0.2324], ["Al", 0.5233, 0.138, 0.0101], ["Al", 0.7936, 0.9052, 0.1784], ["O", 0.7767, 0.9606, 0.3348], ["Al", 0.7696, 0.6927, 0.9738], ["O", 0.0516, 0.5788, 0.4975], ["O", 0.524, 0.1932, 0.1568], ["Al", 0.7234, 0.3165, 0.8771], ["Al", 0.0767, 0.7977, 0.2443], ["Al", 0.9046, 0.368, 0.0045], ["O", 0.0306, 0.4521, 0.0293], ["O", 0.5879, 0.3275, 0.3741], ["Al", 0.9023, 0.6082, 0.5401], ["O", 0.8132, 0.2634, 0.2436], ["O", 0.3211, 0.1781, 0.7087], ["O", 0.4923, 0.7666, 0.3658], ["O", 0.9652, 0.2248, 0.0369], ["Zr", 0.0552, 0.633, 0.0281], ["O", 0.4327, 0.9875, 0.2913], ["O", 0.809, 0.1647, 0.8721], ["Al", 0.742, 0.5608, 0.7484], ["O", 0.9353, 0.4731, 0.3385], ["O", 0.239, 0.3031, 0.0637], ["O", 0.0614, 0.6433, 0.2033], ["O", 0.4252, 0.8228, 0.0691], ["O", 0.2081, 0.7667, 0.5451], ["O", 0.7932, 0.0478, 0.1022], ["O", 0.4908, 0.5459, 0.4299], ["Zr", 0.6282, 0.9716, 0.6456], ["Zr", 0.1201, 0.4177, 0.4402], ["O", 0.9696, 0.7202, 0.6379], ["O", 0.1574, 0.3374, 0.8273], ["O", 0.2623, 0.8724, 0.8129], ["O", 0.4297, 0.7047, 0.5836], ["Al", 0.929, 0.9827, 0.3702], ["O", 0.7952, 0.6539, 0.4349], ["O", 0.9782, 0.0668, 0.2535], ["O", 0.5864, 0.9946, 0.9919], ["Zr", 0.5932, 0.9232, 0.3592], ["Zr", 0.41, 0.805, 0.7327], ["O", 0.9497, 0.9894, 0.9268], ["O", 0.2744, 0.51, 0.3868], ["Zr", 0.1212, 0.9125, 0.9083], ["O", 0.8086, 0.9211, 0.7472], ["Al", 0.2576, 0.1629, 0.0103], ["O", 0.2526, 0.3347, 0.5399], ["O", 0.8777, 0.378, 0.8484], ["Al", 0.8978, 0.3212, 0.3598], ["O", 0.8104, 0.6829, 0.8229], ["O", 0.989, 0.1643, 0.7319], ["Zr", 0.6498, 0.236, 0.5377], ["O", 0.2442, 0.7788, 0.2954], ["O", 0.2125, 0.5518, 0.9562], ["O", 0.7704, 0.842, 0.0167], ["O", 0.0357, 0.3589, 0.5975], ["O", 0.4287, 0.9455, 0.6004], ["O", 0.5428, 0.1289, 0.6849], ["Al", 0.8932, 0.1528, 0.1618], ["O", 0.8486, 0.5062, 0.6457], ["O", 0.0216, 0.755, 0.8916], ["O", 0.1428, 0.0976, 0.9228], ["O", 0.3912, 0.1573, 0.9282], ["O", 0.6376, 0.6185, 0.6542], ["Al", 0.9825, 0.1421, 0.9011], ["Zr", 0.3899, 0.1099, 0.551], ["Zr", 0.7625, 0.0023, 0.9256], ["Zr", 0.3436, 0.6815, 0.4251], ["O", 0.6135, 0.6883, 0.9976], ["O", 0.6409, 0.8566, 0.195], ["Al", 0.4051, 0.1363, 0.2428], ["Zr", 0.4603, 0.2626, 0.7841], ["O", 0.7537, 0.3504, 0.0382], ["Al", 0.1183, 0.6581, 0.6144], ["O", 0.6655, 0.4825, 0.8632], ["Al", 0.9022, 0.0336, 0.669], ["O", 0.5202, 0.4477, 0.0958], ["O", 0.48, 0.3082, 0.584], ["O", 0.2057, 0.5779, 0.7046], ["Al", 0.919, 0.7955, 0.7684], ["Zr", 0.6087, 0.6659, 0.4953], ["O", 0.6503, 0.8475, 0.5172], ["Al", 0.169, 0.3984, 0.9725], ["O", 0.5751, 0.0787, 0.4697], ["O", 0.5653, 0.8741, 0.7811], ["O", 0.7647, 0.1033, 0.6205], ["O", 0.955, 0.014, 0.5226], ["O", 0.5897, 0.2416, 0.9116], ["O", 0.4102, 0.6575, 0.848], ["O", 0.6947, 0.3187, 0.7059], ["Zr", 0.1149, 0.9234, 0.5497], ["O", 0.0479, 0.2816, 0.3656], ["O", 0.4022, 0.4301, 0.8367], ["O", 0.2092, 0.0688, 0.546], ["Zr", 0.6465, 0.3626, 0.1944], ["Zr", 0.3177, 0.892, 0.1764], ["Al", 0.5796, 0.8395, 0.0503], ["O", 0.05, 0.8756, 0.3816], ["O", 0.8711, 0.6122, 0.0595], ["O", 0.0327, 0.9239, 0.7194], ["Zr", 0.4128, 0.3826, 0.4355], ["O", 0.8167, 0.3011, 0.4944], ["O", 0.1447, 0.8495, 0.0921], ["O", 0.9084, 0.8018, 0.2179], ["Zr", 0.8629, 0.6109, 0.2569]]}, "structure_after_r2scan": {"lattice_angstrom": [[11.42, 0.035, 0.163], [0.035, 11.319, 0.11], [0.163, 0.11, 10.998]], "sites_fractional": [["Zr", 0.878, 0.3183, 0.6704], ["O", 0.3011, 0.077, 0.1496], ["O", 0.378, 0.2061, 0.382], ["Zr", 0.5198, 0.543, 0.9507], ["Al", 0.2944, 0.5519, 0.8216], ["Zr", 0.1556, 0.238, 0.6573], ["O", 0.7188, 0.5214, 0.2397], ["Al", 0.5315, 0.1423, 0.0077], ["Al", 0.7913, 0.9024, 0.1786], ["O", 0.7771, 0.9532, 0.3384], ["Al", 0.7663, 0.6959, 0.9721], ["O", 0.069, 0.5876, 0.4881], ["O", 0.5274, 0.1895, 0.1597], ["Al", 0.7128, 0.3237, 0.8725], ["Al", 0.0821, 0.7904, 0.2426], ["Al", 0.8945, 0.3606, 0.0002], ["O", 0.0147, 0.4447, 0.0345], ["O", 0.5914, 0.3246, 0.375], ["Al", 0.9121, 0.5955, 0.5216], ["O", 0.8241, 0.2763, 0.2392], ["O", 0.315, 0.1907, 0.7133], ["O", 0.4968, 0.7641, 0.3669], ["O", 0.9618, 0.2214, 0.0282], ["Zr", 0.0444, 0.6233, 0.0254], ["O", 0.4307, 0.9821, 0.3001], ["O", 0.7801, 0.1748, 0.8617], ["Al", 0.7485, 0.558, 0.7449], ["O", 0.9208, 0.4873, 0.3761], ["O", 0.2352, 0.2996, 0.0562], ["O", 0.0556, 0.6374, 0.2049], ["O", 0.4322, 0.8423, 0.0622], ["O", 0.2118, 0.7735, 0.5482], ["O", 0.8041, 0.048, 0.1102], ["O", 0.496, 0.5434, 0.438], ["Zr", 0.6247, 0.9697, 0.6567], ["Zr", 0.1272, 0.4272, 0.4288], ["O", 0.9709, 0.7108, 0.6337], ["O", 0.1122, 0.2959, 0.8392], ["O", 0.2552, 0.8655, 0.8118], ["O", 0.4299, 0.702, 0.5888], ["Al", 0.9283, 0.9738, 0.3678], ["O", 0.7963, 0.6669, 0.436], ["O", 0.9807, 0.0755, 0.264], ["O", 0.6027, 0.0061, 0.9828], ["Zr", 0.5927, 0.9233, 0.3629], ["Zr", 0.4053, 0.8032, 0.7357], ["O", 0.9633, 0.011, 0.9165], ["O", 0.2865, 0.51, 0.3788], ["Zr", 0.1181, 0.9082, 0.9106], ["O", 0.812, 0.9175, 0.7542], ["Al", 0.2682, 0.1588, 0.016], ["O", 0.2512, 0.3364, 0.5311], ["O", 0.8675, 0.3847, 0.8435], ["Al", 0.9024, 0.3302, 0.36], ["O", 0.8124, 0.6785, 0.8201], ["O", 0.9853, 0.1572, 0.7223], ["Zr", 0.6519, 0.2325, 0.5398], ["O", 0.2494, 0.7691, 0.2929], ["O", 0.1921, 0.5353, 0.9455], ["O", 0.7701, 0.8443, 0.014], ["O", 0.0355, 0.3554, 0.5866], ["O", 0.4242, 0.9472, 0.6068], ["O", 0.5389, 0.1282, 0.6909], ["Al", 0.899, 0.1555, 0.1661], ["O", 0.851, 0.5017, 0.6357], ["O", 0.0143, 0.7542, 0.8962], ["O", 0.1634, 0.0836, 0.9332], ["O", 0.3988, 0.1502, 0.9301], ["O", 0.6385, 0.6155, 0.6588], ["Al", 0.0278, 0.1574, 0.8944], ["Zr", 0.3933, 0.1117, 0.5577], ["Zr", 0.7841, 0.0172, 0.9291], ["Zr", 0.3506, 0.6784, 0.4269], ["O", 0.612, 0.6925, 0.9959], ["O", 0.6381, 0.8648, 0.192], ["Al", 0.4106, 0.131, 0.2494], ["Zr", 0.4564, 0.2689, 0.7844], ["O", 0.7463, 0.3486, 0.0365], ["Al", 0.1207, 0.6613, 0.6136], ["O", 0.6626, 0.486, 0.8627], ["Al", 0.8987, 0.0299, 0.6685], ["O", 0.5207, 0.4562, 0.1054], ["O", 0.4786, 0.307, 0.586], ["O", 0.2093, 0.5757, 0.6994], ["Al", 0.9196, 0.7895, 0.7637], ["Zr", 0.6119, 0.6653, 0.4982], ["O", 0.6418, 0.8471, 0.5257], ["Al", 0.1479, 0.3837, 0.9692], ["O", 0.5742, 0.0776, 0.4722], ["O", 0.5572, 0.8649, 0.7886], ["O", 0.7603, 0.0952, 0.6217], ["O", 0.9539, 0.0054, 0.5212], ["O", 0.5756, 0.2651, 0.9162], ["O", 0.3998, 0.6571, 0.8606], ["O", 0.693, 0.3234, 0.6979], ["Zr", 0.1161, 0.9256, 0.5472], ["O", 0.0532, 0.3073, 0.3374], ["O", 0.3969, 0.4328, 0.8365], ["O", 0.2036, 0.0787, 0.5559], ["Zr", 0.6481, 0.3678, 0.1959], ["Zr", 0.3208, 0.8933, 0.1783], ["Al", 0.5863, 0.8508, 0.0388], ["O", 0.0551, 0.8734, 0.3769], ["O", 0.8647, 0.6153, 0.0614], ["O", 0.0332, 0.9145, 0.7163], ["Zr", 0.4179, 0.3828, 0.434], ["O", 0.8211, 0.2881, 0.4932], ["O", 0.1479, 0.849, 0.0945], ["O", 0.9088, 0.8023, 0.2173], ["Zr", 0.8582, 0.6171, 0.2605]]}, "run_times": ["r²SCAN and HSE06 on the channel in our DFT code, 2 runs (3 to 12 atoms): 17 to 235 s each on 16 vCPUs (AMD EPYC, Intel Xeon).", "melt, quench and vibrations of the glass with PET-MAD, 6 runs (110 atoms): 1,083 to 4,447 s each on 4 vCPUs (AMD EPYC, Intel Xeon).", "r²SCAN relaxation of the glass in our DFT code, 6 runs (110 atoms): 102 to 348 s each on 16 vCPUs (AMD EPYC, Intel Xeon).", "levels of the glass in our DFT code, once with HSE06 and twice with dielectric-dependent PBE0, 6 runs (110 atoms): 188 to 1,112 s each on 16 vCPUs (AMD EPYC, Intel Xeon).", "melt and quench of the film with PET-MAD, 16 runs (166 atoms): 1,392 to 5,990 s each on 4 vCPUs (AMD EPYC, Intel Xeon).", "relaxation of the sheet on the film with PET-MAD and D3, 16 runs (202 atoms): 452 to 1,607 s each on 4 vCPUs (AMD EPYC).", "r²SCAN+rVV10 relaxation of the stack in our DFT code, 16 runs (202 atoms): 108 to 509 s each on 16 vCPUs (AMD EPYC, Intel Xeon)."]}